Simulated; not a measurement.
{"formula": "AuIrTe4", "space_group": "P2/m", "property": "plasma frequency and Fermi velocity", "method": {"name": "r²SCAN+rVV10", "program": "The DFT code and BoltzTraP2 26.3.1", "known_error": "In our tests on 28 metals, its plasma frequencies missed the measured ones by 13% in the median and were mostly too high, most of all in the magnets Fe and FeSn, at 1.7 and 2.6 times the measured."}, "notes": ["BoltzTraP2 interpolated the bands from 927 irreducible k-points. The sums over the Fermi surface are at 300 K, without spin–orbit coupling. The plasma frequency is Drude's, unscreened. All electrons are taken to have one mean free path λ, which isn't calculated. Correlations that make electrons heavier are left out."], "caution": "Some of these results are doubtful; see the notes after them.", "structure": {"cell": {"a": 5.297, "b": 4.031, "c": 7.455, "beta": 90.96}, "sites": [["Au", "1a", 0, 0, 0], ["Ir", "1f", 0, 0.5, 0.5], ["Te", "2m", 0.2834, 0, 0.3812], ["Te", "2n", 0.2254, 0.5, 0.821]], "relaxed_in": "r²SCAN+rVV10", "starting_structure": "a calculated one from the Alexandria database"}, "values": {"plasma_frequency_eV": 1.38, "rms_fermi_velocity_1e5_m_per_s": 3.63, "resistivity_times_mean_free_path_1e-16_ohm_m2": 102, "lowest_plasma_frequency_eV": 0.86, "highest_plasma_frequency_eV": 1.63, "resistivity_times_mean_free_path_along_best_axis_1e-16_ohm_m2": 76.5, "resistivity_times_mean_free_path_along_worst_axis_1e-16_ohm_m2": 253}, "ground_state": {"method": "r²SCAN+rVV10", "program": "dft", "energy_above_hull_meV_per_atom": 0, "magnetic_order": "none"}, "notes_on_the_results": {"notes": ["The plasma frequency is 1.63 eV along b, 1.52 at 10° from [10−1] and 0.86 at 9° from [101], with a root mean square of 1.38. On their own k-mesh, these sums have 0.15 states per eV and atom at the Fermi level.", "The resistivity times λ is 76.5 × 10⁻¹⁶ Ω m² along b, 80.9 at 12° from [10−1] and 253 at 8° from [101], with a harmonic mean of 102.", "In this method it has few carriers, whose number rests on a slight overlap of the bands, so these figures are only rough.", "The remaining notes are on the crystal's structure and ground state.", "Spin–orbit coupling takes the ground state's density of states at the Fermi level from 0.14 to 0.17 per eV per atom."]}, "run_times": {"this_property": ["r²SCAN+rVV10 single point with band energies, 5 runs (6 atoms, 280 k-points): from 9 s (bands at 140 k-points) to 16 s (bands at 927 k-points) on 16 vCPUs, summing to 66 s.", "BoltzTraP2, band interpolation and Boltzmann transport, 3 runs (6 atoms, 3 bands): from 2 s (140 irreducible k-points) to 5 s (927 irreducible k-points) on 4 vCPUs (AMD EPYC), summing to 10 s.", "Together these used 18 vCPU-minutes."]}}